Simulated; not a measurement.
{"pair": "Na–Ru", "atomic_numbers": [11, 44], "series": ["Short-range repulsion between Na and another atom", "Short-range repulsion between Ru and another atom"], "about": "The energy of two neutral atoms as they're pushed together, over that of the separate atoms in the same method. It sets how an ion scatters and slows in plasma etching, sputtering and implantation. Each value is that of the lowest electronic state found with the nuclei at rest. A real collision can be too fast to stay in that state, and can eject electrons, and in a solid the neighbours change the last few eV.", "method": "All-electron calculations in PySCF, spin-unrestricted, with scalar relativity (spin-free X2C), Gaussian nuclei, density fitting and no spin–orbit coupling. The basis is Dyall's uncontracted all-electron triple-zeta one, to which we added even-tempered diffuse functions, and d and f functions in its gaps. It has no counterpoise correction. Of the functionals, r²SCAN is the main one, and only ωB97M-V has a term for dispersion.", "search": "At each distance r²SCAN searched the spins and the numbers of filled σ, π, δ and φ orbitals, in the like double-zeta basis, with real orbitals and the symmetry C2v. It moved one electron at a time, tried the neighbouring distances' configurations and orbitals, and tried opposite spins on the two atoms. The other methods ranked up to twelve of its configurations within 2 eV of its lowest, in that basis. Its own lowest few and each of theirs were then run in the triple-zeta basis, where each method gives its lowest. They all start from r²SCAN's orbitals, so they can miss a state that it puts higher or lacks, as where Hartree–Fock would part the two spins further, or slide into another of the same symmetry. No solution's stability was tested, so one may be a saddle point, and too high. For each free atom, up to eight within 2 eV were run in every method. A d-block atom was also run from every high-spin filling of its s and d orbitals, and of their hybrids. Under about 100 eV, Hartree–Fock then made a like search of its own for the pair, and gives the lower of its two results. MP2 and CCSD(T) weren't run on that search's states.", "correlated_methods": "CCSD(T) is unrestricted MP2 in the triple-zeta basis, plus the difference between CCSD(T) and MP2 in the double-zeta one, without its highest empty orbitals. For the pair it's the lowest over the configurations that are lowest in r²SCAN, ωB97M-V or MP2. A run with an amplitude over 0.6 has broken down, and isn't counted, for the pair or for an atom. CCSD(T) also needs the same Hartree–Fock determinant in both bases. So under 100 eV it isn't given where a jump in the difference between their MP2 correlation energies suggests otherwise, as at about 0.2% of points. MP2 and CCSD(T) correlate the outer 35 of the 55 electrons, and are given only at distances where a gap still lies between those and the rest. In MP2 tests of four heavy pairs that freeze shallow shells, that raised the repulsion by up to 4% at 20 to 110 eV, and by up to 16% at a few eV.", "formulas": "ZBL, Kr–C and Molière aren't calculations of this pair. They're the general screened Coulomb formulas that simulators of sputtering and implantation use, with the last two on Firsov's screening length, as in SDTrimSP's manual (Mutzke et al., report IPP 2019-02).", "numerical_checks": "A sample of 89 pairs was searched again, about twice as widely. Atoms with open d shells are the hardest to search, and there is one such atom in 39 of those pairs, and two in 14. Of the sample's 1845 distances, the second search was over 0.05 eV lower at 5 (at worst by 0.08 eV, for Mg–La at 2.2 Å, or 4% of its energy of 2.11 eV), and the first at 4 (at worst by 0.12 eV, for Br–Zr at 2 Å, or 7.1% of its energy of -1.67 eV). At 24 test geometries of 12 pairs, a much finer grid, exact integrals on the same density, and dropping fewer nearly dependent functions each moved r²SCAN's repulsion by at most 0.004 eV, and at most 0.7%.", "lab_check": "This sort of pair hasn't been checked against measurements, which we have only for pairs of noble gases. Pairs of noble gases missed our check against 26 curves of 14 pairs, which were fitted to the scattering of fast beams between 1954 and 1974, and mostly come from one review (Leonas, Sov. Phys. Usp. 15, 266 (1973)). At the middles of those curves, from 0.4 to 78 eV, r²SCAN's closest approach is off by a mean 5.4% (the mark was 5%, the signed mean is +3.7% and the worst 13%), CCSD(T)'s by 5.4% and the ZBL formula's by 9.7%. In its changes between pairs, of a mean 0.61 Å, r²SCAN is off by 21% (the mark was a third), with the right sign in 219 of the 222 over 0.1 Å.", "free_atoms_in_r²SCAN": {"Na": {"spin": 1, "highest_filled_level_eV": -3.11}, "Ru": {"spin": 4, "highest_filled_level_eV": -4.29}}, "energies_eV": [{"distance_Å": 0.2, "r²SCAN": 9023.6, "LDA": 9007.3, "PBE0": 9021.7, "ωB97M-V": 9025.0, "Hartree–Fock": 9036.2, "ZBL": 8897.9, "Kr–C": 8802.6, "Molière": 8536.3}, {"distance_Å": 0.25, "r²SCAN": 5553.6, "LDA": 5540.7, "PBE0": 5551.7, "ωB97M-V": 5554.3, "Hartree–Fock": 5563.0, "MP2": 5555.4, "CCSD(T)": 5556.7, "ZBL": 5514.8, "Kr–C": 5504.9, "Molière": 5445.4}, {"distance_Å": 0.3, "r²SCAN": 3616.6, "LDA": 3605.6, "PBE0": 3615.2, "ωB97M-V": 3617.3, "Hartree–Fock": 3624.3, "MP2": 3617.3, "CCSD(T)": 3618.5, "ZBL": 3615.7, "Kr–C": 3642.5, "Molière": 3708.8}, {"distance_Å": 0.35, "r²SCAN": 2484.1, "LDA": 2474.2, "PBE0": 2483.0, "ωB97M-V": 2484.7, "Hartree–Fock": 2491.3, "MP2": 2484.5, "CCSD(T)": 2485.6, "ZBL": 2471.5, "Kr–C": 2508.3, "Molière": 2644.5}, {"distance_Å": 0.4, "r²SCAN": 1781.8, "LDA": 1772.8, "PBE0": 1780.8, "ωB97M-V": 1782.3, "Hartree–Fock": 1788.9, "MP2": 1782.0, "CCSD(T)": 1783.2, "ZBL": 1745.3, "Kr–C": 1780.2, "Molière": 1948.5}, {"distance_Å": 0.45, "r²SCAN": 1305.8, "LDA": 1298.1, "PBE0": 1305.0, "ωB97M-V": 1306.1, "Hartree–Fock": 1312.0, "MP2": 1305.7, "CCSD(T)": 1306.6, "ZBL": 1265.3, "Kr–C": 1294.2, "Molière": 1470.5}, {"distance_Å": 0.5, "r²SCAN": 955.1, "LDA": 948.8, "PBE0": 954.2, "ωB97M-V": 955.1, "Hartree–Fock": 958.5, "MP2": 954.6, "CCSD(T)": 954.7, "ZBL": 937.3, "Kr–C": 959.7, "Molière": 1129.8}, {"distance_Å": 0.6, "r²SCAN": 526.1, "LDA": 521.3, "PBE0": 525.3, "ωB97M-V": 525.6, "Hartree–Fock": 527.2, "MP2": 524.8, "CCSD(T)": 524.9, "ZBL": 541.4, "Kr–C": 553.8, "Molière": 692.6}, {"distance_Å": 0.7, "r²SCAN": 312.1, "LDA": 308.2, "PBE0": 311.6, "ωB97M-V": 311.8, "Hartree–Fock": 313.9, "MP2": 311.8, "CCSD(T)": 311.5, "ZBL": 329.4, "Kr–C": 336.2, "Molière": 439.5}, {"distance_Å": 0.8, "r²SCAN": 195.7, "LDA": 192.0, "PBE0": 195.4, "ωB97M-V": 195.5, "Hartree–Fock": 198.5, "MP2": 195.8, "CCSD(T)": 195.7, "ZBL": 208.2, "Kr–C": 212.1, "Molière": 285.5}, {"distance_Å": 0.9, "r²SCAN": 126.9, "LDA": 123.3, "PBE0": 126.6, "ωB97M-V": 126.6, "Hartree–Fock": 130.3, "MP2": 127.4, "CCSD(T)": 127.5, "ZBL": 135.6, "Kr–C": 137.8, "Molière": 188.5}, {"distance_Å": 1.0, "r²SCAN": 82.64, "LDA": 79.42, "PBE0": 82.38, "ωB97M-V": 82.39, "Hartree–Fock": 86.54, "MP2": 82.3, "CCSD(T)": 82.63, "ZBL": 90.49, "Kr–C": 91.65, "Molière": 126.1}, {"distance_Å": 1.1, "r²SCAN": 53.62, "LDA": 50.76, "PBE0": 53.43, "ωB97M-V": 53.38, "Hartree–Fock": 57.28, "MP2": 53.2, "CCSD(T)": 53.52, "ZBL": 61.6, "Kr–C": 62.06, "Molière": 85.27}, {"distance_Å": 1.2, "r²SCAN": 34.76, "LDA": 32.29, "PBE0": 34.69, "ωB97M-V": 34.5, "Hartree–Fock": 37.89, "MP2": 34.36, "CCSD(T)": 34.63, "ZBL": 42.68, "Kr–C": 42.61, "Molière": 58.12}, {"distance_Å": 1.3, "r²SCAN": 22.16, "LDA": 20.11, "PBE0": 22.18, "ωB97M-V": 21.9, "Hartree–Fock": 25.08, "MP2": 21.97, "CCSD(T)": 22.04, "ZBL": 30.04, "Kr–C": 29.59, "Molière": 39.89}, {"distance_Å": 1.4, "r²SCAN": 14.26, "LDA": 12.46, "PBE0": 14.36, "ωB97M-V": 14.02, "Hartree–Fock": 17.05, "MP2": 14.18, "CCSD(T)": 14.15, "ZBL": 21.45, "Kr–C": 20.73, "Molière": 27.55}, {"distance_Å": 1.5, "r²SCAN": 9.36, "LDA": 7.771, "PBE0": 9.524, "ωB97M-V": 9.129, "Hartree–Fock": 12.04, "MP2": 9.387, "CCSD(T)": 9.282, "ZBL": 15.52, "Kr–C": 14.63, "Molière": 19.12}, {"distance_Å": 1.6, "r²SCAN": 6.299, "LDA": 4.915, "PBE0": 6.508, "ωB97M-V": 6.1, "Hartree–Fock": 8.258, "MP2": 6.364, "CCSD(T)": 6.259, "ZBL": 11.37, "Kr–C": 10.38, "Molière": 13.33}, {"distance_Å": 1.8, "r²SCAN": 2.556, "LDA": 1.549, "PBE0": 2.681, "ωB97M-V": 2.375, "Hartree–Fock": 4.06, "MP2": 2.588, "CCSD(T)": 2.349, "ZBL": 6.305, "Kr–C": 5.308, "Molière": 6.551}, {"distance_Å": 2.0, "r²SCAN": 0.628, "LDA": -0.114, "PBE0": 0.775, "ωB97M-V": 0.488, "Hartree–Fock": 2.072, "MP2": 0.672, "CCSD(T)": 0.438, "ZBL": 3.634, "Kr–C": 2.753, "Molière": 3.26}, {"distance_Å": 2.2, "r²SCAN": -0.379, "LDA": -1.033, "PBE0": -0.225, "ωB97M-V": -0.485, "Hartree–Fock": 1.045, "MP2": -0.302, "CCSD(T)": -0.54, "ZBL": 2.162, "Kr–C": 1.444, "Molière": 1.639}, {"distance_Å": 2.4, "r²SCAN": -0.874, "LDA": -1.475, "PBE0": -0.729, "ωB97M-V": -0.971, "Hartree–Fock": 0.429, "MP2": -0.771, "CCSD(T)": -1.02, "ZBL": 1.32, "Kr–C": 0.764, "Molière": 0.831}], "closest_approach": {"about": "The turning point of a head-on collision with that energy in the centre-of-mass frame, by interpolating each method's energies.", "values": [{"energy_eV": 1, "distance_Å": {"r²SCAN": 1.95, "LDA": 1.853, "PBE0": 1.968, "ωB97M-V": 1.931, "Hartree–Fock": 2.211, "MP2": 1.954, "CCSD(T)": 1.926, "ZBL": 2.517, "Kr–C": 2.315, "Molière": 2.345}, "formulas'_errors_in_%_of_r²SCAN's_distance": {"ZBL": 29.1, "Kr–C": 18.7, "Molière": 20.3}, "of_the_methods_but_Hartree–Fock": {"spread_in_%_of_r²SCAN's_distance": 5.9, "against_ZBL": "all stop the atoms closer together"}}, {"energy_eV": 3, "distance_Å": {"r²SCAN": 1.768, "LDA": 1.696, "PBE0": 1.777, "ωB97M-V": 1.755, "Hartree–Fock": 1.889, "MP2": 1.77, "CCSD(T)": 1.755, "ZBL": 2.073, "Kr–C": 1.974, "Molière": 2.024}, "formulas'_errors_in_%_of_r²SCAN's_distance": {"ZBL": 17.2, "Kr–C": 11.6, "Molière": 14.5}, "of_the_methods_but_Hartree–Fock": {"spread_in_%_of_r²SCAN's_distance": 4.6, "against_ZBL": "all stop the atoms closer together"}}, {"energy_eV": 10, "distance_Å": {"r²SCAN": 1.484, "LDA": 1.446, "PBE0": 1.488, "ωB97M-V": 1.478, "Hartree–Fock": 1.55, "MP2": 1.484, "CCSD(T)": 1.482, "ZBL": 1.642, "Kr–C": 1.611, "Molière": 1.68}, "formulas'_errors_in_%_of_r²SCAN's_distance": {"ZBL": 10.7, "Kr–C": 8.6, "Molière": 13.2}, "of_the_methods_but_Hartree–Fock": {"spread_in_%_of_r²SCAN's_distance": 2.8, "against_ZBL": "all stop the atoms closer together"}}, {"energy_eV": 30, "distance_Å": {"r²SCAN": 1.233, "LDA": 1.216, "PBE0": 1.233, "ωB97M-V": 1.231, "Hartree–Fock": 1.256, "MP2": 1.23, "CCSD(T)": 1.232, "ZBL": 1.3, "Kr–C": 1.296, "Molière": 1.377}, "formulas'_errors_in_%_of_r²SCAN's_distance": {"ZBL": 5.5, "Kr–C": 5.1, "Molière": 11.7}, "of_the_methods_but_Hartree–Fock": {"spread_in_%_of_r²SCAN's_distance": 1.4, "against_ZBL": "all stop the atoms closer together"}}, {"energy_eV": 100, "distance_Å": {"r²SCAN": 0.956, "LDA": 0.948, "PBE0": 0.955, "ωB97M-V": 0.955, "Hartree–Fock": 0.965, "MP2": 0.955, "CCSD(T)": 0.956, "ZBL": 0.975, "Kr–C": 0.978, "Molière": 1.059}, "formulas'_errors_in_%_of_r²SCAN's_distance": {"ZBL": 2.0, "Kr–C": 2.4, "Molière": 10.8}, "of_the_methods_but_Hartree–Fock": {"spread_in_%_of_r²SCAN's_distance": 0.9, "against_ZBL": "all stop the atoms closer together"}}, {"energy_eV": 300, "distance_Å": {"r²SCAN": 0.708, "LDA": 0.705, "PBE0": 0.708, "ωB97M-V": 0.708, "Hartree–Fock": 0.709, "MP2": 0.708, "CCSD(T)": 0.708, "ZBL": 0.72, "Kr–C": 0.724, "Molière": 0.788}, "formulas'_errors_in_%_of_r²SCAN's_distance": {"ZBL": 1.6, "Kr–C": 2.2, "Molière": 11.3}, "of_the_methods_but_Hartree–Fock": {"spread_in_%_of_r²SCAN's_distance": 0.4, "against_ZBL": "all stop the atoms closer together"}}, {"energy_eV": 1000, "distance_Å": {"r²SCAN": 0.4926, "LDA": 0.4916, "PBE0": 0.4925, "ωB97M-V": 0.4926, "Hartree–Fock": 0.4932, "MP2": 0.4925, "CCSD(T)": 0.4926, "ZBL": 0.4889, "Kr–C": 0.4929, "Molière": 0.524}, "formulas'_errors_in_%_of_r²SCAN's_distance": {"ZBL": -0.7, "Kr–C": 0.1, "Molière": 6.4}, "of_the_methods_but_Hartree–Fock": {"spread_in_%_of_r²SCAN's_distance": 0.2, "against_ZBL": "all stop the atoms farther apart"}}, {"energy_eV": 3000, "distance_Å": {"r²SCAN": 0.3241, "LDA": 0.3236, "PBE0": 0.324, "ωB97M-V": 0.3241, "Hartree–Fock": 0.3244, "MP2": 0.3241, "CCSD(T)": 0.3242, "ZBL": 0.3239, "Kr–C": 0.3254, "Molière": 0.3307}, "formulas'_errors_in_%_of_r²SCAN's_distance": {"ZBL": 0.0, "Kr–C": 0.4, "Molière": 2.0}, "of_the_methods_but_Hartree–Fock": {"spread_in_%_of_r²SCAN's_distance": 0.2, "against_ZBL": "they disagree on the sign"}}]}, "momentum_transfer_cross_section": {"about": "The classical scattering integral of 1 − cos θ over the impact area, at that energy in the centre-of-mass frame, by our own quadrature. A calculated curve counts only where it's positive, so the pair's attraction is left out. The nuclear stopping is the energy that the moving atom loses to one at rest, integrated over the impact area, and so is that area times half its loss in a head-on collision. It's for the elements' mean masses, and leaves out electronic stopping.", "values": [{"energy_eV": 100, "area_Å²": {"r²SCAN": 3.39, "LDA": 3.33, "PBE0": 3.39, "ωB97M-V": 3.39, "Hartree–Fock": 3.47, "MP2": 3.38, "CCSD(T)": 3.39, "ZBL": 3.57, "Kr–C": 3.6, "Molière": 4.17}, "formulas'_errors_in_%_of_r²SCAN's_area": {"ZBL": 5.3, "Kr–C": 6.0, "Molière": 22.7}, "nuclear_stopping": {"Na on Ru": {"energy_in_the_laboratory_eV": 123, "eV_Å²": {"r²SCAN": 126.0, "ZBL": 132.0}}, "Ru on Na": {"energy_in_the_laboratory_eV": 540, "eV_Å²": {"r²SCAN": 553.0, "ZBL": 582.0}}}}, {"energy_eV": 300, "area_Å²": {"r²SCAN": 1.96, "LDA": 1.94, "PBE0": 1.96, "ωB97M-V": 1.96, "Hartree–Fock": 1.98, "MP2": 1.96, "CCSD(T)": 1.96, "ZBL": 2.02, "Kr–C": 2.04, "Molière": 2.42}, "formulas'_errors_in_%_of_r²SCAN's_area": {"ZBL": 2.9, "Kr–C": 4.1, "Molière": 23.4}, "nuclear_stopping": {"Na on Ru": {"energy_in_the_laboratory_eV": 368, "eV_Å²": {"r²SCAN": 218.0, "ZBL": 224.0}}, "Ru on Na": {"energy_in_the_laboratory_eV": 1619, "eV_Å²": {"r²SCAN": 959.0, "ZBL": 987.0}}}}, {"energy_eV": 1000, "area_Å²": {"r²SCAN": 0.97, "LDA": 0.966, "PBE0": 0.969, "ωB97M-V": 0.97, "Hartree–Fock": 0.97, "MP2": 0.969, "CCSD(T)": 0.969, "ZBL": 0.977, "Kr–C": 0.992, "Molière": 1.15}, "formulas'_errors_in_%_of_r²SCAN's_area": {"ZBL": 0.7, "Kr–C": 2.3, "Molière": 19.0}, "nuclear_stopping": {"Na on Ru": {"energy_in_the_laboratory_eV": 1227, "eV_Å²": {"r²SCAN": 360.0, "ZBL": 362.0}}, "Ru on Na": {"energy_in_the_laboratory_eV": 5396, "eV_Å²": {"r²SCAN": 1580.0, "ZBL": 1590.0}}}}, {"energy_eV": 3000, "area_Å²": {"r²SCAN": 0.459, "LDA": 0.457, "PBE0": 0.459, "ωB97M-V": 0.459, "Hartree–Fock": 0.46, "MP2": 0.459, "CCSD(T)": 0.459, "ZBL": 0.453, "Kr–C": 0.46, "Molière": 0.498}, "formulas'_errors_in_%_of_r²SCAN's_area": {"ZBL": -1.2, "Kr–C": 0.2, "Molière": 8.6}, "nuclear_stopping": {"Na on Ru": {"energy_in_the_laboratory_eV": 3682, "eV_Å²": {"r²SCAN": 510.0, "ZBL": 504.0}}, "Ru on Na": {"energy_in_the_laboratory_eV": 16189, "eV_Å²": {"r²SCAN": 2240.0, "ZBL": 2210.0}}}}]}, "electronic_states": {"about": "In r²SCAN. The screening is the energy as a share of the bare nuclei's repulsion. The spin is the excess of electrons with one spin over those with the other, or 2S. Where S² is well over S(S + 1), the determinant mixes several spin states, and its spin needn't be the true ground state's. Other methods' spins are given where their lowest configuration's differs. A dipole is positive if the second atom's end is. The next configuration's energy is over the lowest's, and is given only where one that was run lies within 1 eV. It has to differ in its numbers of σ, π, δ or φ electrons, or of doubly filled orbitals.", "values": [{"distance_Å": 0.2, "screening": 0.259, "electrons": "23 σ, 24 π, 8 δ", "spin": 1, "S²": 1.16, "highest_filled_level_eV": -4.1, "dipole_D": 0.7, "next_configuration_eV": 0.6, "starts_tried": 14}, {"distance_Å": 0.25, "screening": 0.199, "electrons": "23 σ, 24 π, 8 δ", "spin": 1, "S²": 0.76, "highest_filled_level_eV": -3.31, "dipole_D": -1.56, "starts_tried": 7}, {"distance_Å": 0.3, "screening": 0.156, "electrons": "23 σ, 24 π, 8 δ", "spin": 1, "S²": 0.76, "highest_filled_level_eV": -3.48, "dipole_D": -1.24, "starts_tried": 7}, {"distance_Å": 0.35, "screening": 0.125, "electrons": "23 σ, 24 π, 8 δ", "spin": 1, "S²": 0.76, "highest_filled_level_eV": -3.88, "dipole_D": -0.55, "starts_tried": 7}, {"distance_Å": 0.4, "screening": 0.102, "electrons": "23 σ, 24 π, 8 δ", "spin": 1, "S²": 0.76, "highest_filled_level_eV": -4.43, "dipole_D": 0.02, "starts_tried": 9}, {"distance_Å": 0.45, "screening": 0.0843, "electrons": "23 σ, 24 π, 8 δ", "spin": 1, "S²": 0.75, "highest_filled_level_eV": -4.9, "dipole_D": 1.3, "starts_tried": 12}, {"distance_Å": 0.5, "screening": 0.0685, "electrons": "24 σ, 23 π, 8 δ", "spin": 1, "S²": 0.84, "highest_filled_level_eV": -4.75, "dipole_D": 1.83, "spin_in_other_methods": {"Hartree–Fock": 3}, "next_configuration_eV": 0.96, "starts_tried": 13}, {"distance_Å": 0.6, "screening": 0.0453, "electrons": "24 σ, 23 π, 8 δ", "spin": 1, "S²": 0.84, "highest_filled_level_eV": -4.41, "dipole_D": 2.1, "spin_in_other_methods": {"PBE0": 3, "Hartree–Fock": 3, "MP2": 3, "CCSD(T)": 3}, "next_configuration_eV": 0.01, "starts_tried": 17}, {"distance_Å": 0.7, "screening": 0.0314, "electrons": "24 σ, 23 π, 8 δ", "spin": 3, "S²": 3.82, "highest_filled_level_eV": -4.33, "dipole_D": 0.31, "next_configuration_eV": 0.75, "starts_tried": 23}, {"distance_Å": 0.8, "screening": 0.0225, "electrons": "24 σ, 23 π, 8 δ", "spin": 1, "S²": 1.59, "highest_filled_level_eV": -4.11, "dipole_D": -0.82, "next_configuration_eV": 0.52, "starts_tried": 20}, {"distance_Å": 0.9, "screening": 0.0164, "electrons": "24 σ, 23 π, 8 δ", "spin": 1, "S²": 0.9, "highest_filled_level_eV": -3.39, "dipole_D": -2.14, "spin_in_other_methods": {"MP2": 3, "CCSD(T)": 3}, "next_configuration_eV": 0.71, "starts_tried": 17}, {"distance_Å": 1.0, "screening": 0.0119, "electrons": "24 σ, 23 π, 8 δ", "spin": 1, "S²": 0.76, "highest_filled_level_eV": -3.35, "dipole_D": -2.57, "starts_tried": 14}, {"distance_Å": 1.1, "screening": 0.00846, "electrons": "24 σ, 23 π, 8 δ", "spin": 1, "S²": 0.76, "highest_filled_level_eV": -3.82, "dipole_D": -2.48, "next_configuration_eV": 0.95, "starts_tried": 14}, {"distance_Å": 1.2, "screening": 0.00598, "electrons": "24 σ, 24 π, 7 δ", "spin": 1, "S²": 0.77, "highest_filled_level_eV": -3.98, "dipole_D": -2.7, "next_configuration_eV": 0.03, "starts_tried": 18}, {"distance_Å": 1.3, "screening": 0.00413, "electrons": "24 σ, 24 π, 7 δ", "spin": 1, "S²": 0.78, "highest_filled_level_eV": -4.24, "dipole_D": -2.52, "next_configuration_eV": 0.62, "starts_tried": 14}, {"distance_Å": 1.4, "screening": 0.00286, "electrons": "24 σ, 24 π, 7 δ", "spin": 1, "S²": 0.8, "highest_filled_level_eV": -4.07, "dipole_D": -2.44, "starts_tried": 16}, {"distance_Å": 1.5, "screening": 0.00201, "electrons": "24 σ, 24 π, 7 δ", "spin": 1, "S²": 0.87, "highest_filled_level_eV": -3.84, "dipole_D": -2.38, "next_configuration_eV": 0.89, "starts_tried": 15}, {"distance_Å": 1.6, "screening": 0.00145, "electrons": "24 σ, 24 π, 7 δ", "spin": 1, "S²": 1.07, "highest_filled_level_eV": -3.6, "dipole_D": -2.32, "spin_in_other_methods": {"Hartree–Fock": 3}, "next_configuration_eV": 0.28, "starts_tried": 18}, {"distance_Å": 1.8, "screening": 0.00066, "electrons": "25 σ, 24 π, 6 δ", "spin": 3, "S²": 3.84, "highest_filled_level_eV": -4.07, "dipole_D": -3.2, "next_configuration_eV": 0.29, "starts_tried": 21}, {"distance_Å": 2.0, "screening": 0.00018, "electrons": "25 σ, 24 π, 6 δ", "spin": 3, "S²": 3.84, "highest_filled_level_eV": -3.97, "dipole_D": -3.29, "next_configuration_eV": 0.26, "starts_tried": 19}, {"distance_Å": 2.2, "screening": -0.00012, "electrons": "25 σ, 24 π, 6 δ", "spin": 3, "S²": 3.84, "highest_filled_level_eV": -3.91, "dipole_D": -3.57, "next_configuration_eV": 0.17, "starts_tried": 21}, {"distance_Å": 2.4, "screening": -0.000301, "electrons": "25 σ, 24 π, 6 δ", "spin": 3, "S²": 3.85, "highest_filled_level_eV": -3.87, "dipole_D": -3.92, "next_configuration_eV": 0.09, "starts_tried": 20}]}, "convergence_with_the_basis": [{"distance_Å": 0.35, "r²SCAN_eV": {"double_zeta": 2509.4, "triple_zeta": 2484.1, "quadruple_zeta": 2482.0}, "triple_over_quadruple_in_%": 0.1}, {"distance_Å": 0.7, "r²SCAN_eV": {"double_zeta": 315.2, "triple_zeta": 312.1, "quadruple_zeta": 311.6}, "triple_over_quadruple_in_%": 0.2}, {"distance_Å": 1.2, "r²SCAN_eV": {"double_zeta": 35.08, "triple_zeta": 34.76, "quadruple_zeta": 34.72}, "triple_over_quadruple_in_%": 0.1}, {"distance_Å": 1.8, "r²SCAN_eV": {"double_zeta": 2.524, "triple_zeta": 2.556, "quadruple_zeta": 2.559}, "triple_over_quadruple_in_%": -0.1}], "against_VASP": {"about": "How close VASP's PAW files can come. These are other runs than those above: r²SCAN without spin and with Fermi smearing of 0.3 eV, for the pair and its atoms, so that both codes treat spin and occupations alike. The values are free energies. VASP had its PBE-made files, a cubic box of 11 Å and the stated cutoff. Its error is against PySCF with all electrons, and includes those of its frozen cores, its overlapping spheres, its cutoff and its box, and that of PySCF's basis. The box's reached 3.5% in tests with Cs, at 3 eV. VASP's error is given as a percentage only where the all-electron repulsion is over 3 eV. A null is a run that didn't converge or finish, as VASP's may not where its spheres overlap far.", "values": [{"distance_Å": 0.8, "all_electrons_eV": 194.5, "VASP_eV": {"Na and Ru at 400 eV": -7.865, "Na_pv and Ru_pv at 400 eV": 145.9, "Na_sv_GW and Ru_sv_GW at 900 eV": 282.4}, "error_in_%": {"Na and Ru at 400 eV": -104.0, "Na_pv and Ru_pv at 400 eV": -25.0, "Na_sv_GW and Ru_sv_GW at 900 eV": 45.2}}, {"distance_Å": 0.9, "all_electrons_eV": 125.4, "VASP_eV": {"Na and Ru at 400 eV": -6.697, "Na_pv and Ru_pv at 400 eV": 81.54, "Na_sv_GW and Ru_sv_GW at 900 eV": 165.3}, "error_in_%": {"Na and Ru at 400 eV": -105.3, "Na_pv and Ru_pv at 400 eV": -35.0, "Na_sv_GW and Ru_sv_GW at 900 eV": 31.8}}, {"distance_Å": 1.0, "all_electrons_eV": 81.22, "VASP_eV": {"Na and Ru at 400 eV": -3.896, "Na_pv and Ru_pv at 400 eV": 46.53, "Na_sv_GW and Ru_sv_GW at 900 eV": 96.66}, "error_in_%": {"Na and Ru at 400 eV": -104.8, "Na_pv and Ru_pv at 400 eV": -42.7, "Na_sv_GW and Ru_sv_GW at 900 eV": 19.0}}, {"distance_Å": 1.1, "all_electrons_eV": 52.18, "VASP_eV": {"Na and Ru at 400 eV": -0.81, "Na_pv and Ru_pv at 400 eV": 28.2, "Na_sv_GW and Ru_sv_GW at 900 eV": 57.4}, "error_in_%": {"Na and Ru at 400 eV": -101.6, "Na_pv and Ru_pv at 400 eV": -46.0, "Na_sv_GW and Ru_sv_GW at 900 eV": 10.0}}, {"distance_Å": 1.2, "all_electrons_eV": 33.13, "VASP_eV": {"Na and Ru at 400 eV": 1.569, "Na_pv and Ru_pv at 400 eV": 18.72, "Na_sv_GW and Ru_sv_GW at 900 eV": 34.89}, "error_in_%": {"Na and Ru at 400 eV": -95.3, "Na_pv and Ru_pv at 400 eV": -43.5, "Na_sv_GW and Ru_sv_GW at 900 eV": 5.3}}, {"distance_Å": 1.3, "all_electrons_eV": 20.78, "VASP_eV": {"Na and Ru at 400 eV": 2.819, "Na_pv and Ru_pv at 400 eV": 13.49, "Na_sv_GW and Ru_sv_GW at 900 eV": 21.55}, "error_in_%": {"Na and Ru at 400 eV": -86.4, "Na_pv and Ru_pv at 400 eV": -35.1, "Na_sv_GW and Ru_sv_GW at 900 eV": 3.7}}, {"distance_Å": 1.4, "all_electrons_eV": 12.97, "VASP_eV": {"Na and Ru at 400 eV": 3.123, "Na_pv and Ru_pv at 400 eV": 10.03, "Na_sv_GW and Ru_sv_GW at 900 eV": 13.5}, "error_in_%": {"Na and Ru at 400 eV": -75.9, "Na_pv and Ru_pv at 400 eV": -22.6, "Na_sv_GW and Ru_sv_GW at 900 eV": 4.1}}, {"distance_Å": 1.5, "all_electrons_eV": 8.107, "VASP_eV": {"Na and Ru at 400 eV": 2.856, "Na_pv and Ru_pv at 400 eV": 7.313, "Na_sv_GW and Ru_sv_GW at 900 eV": 8.592}, "error_in_%": {"Na and Ru at 400 eV": -64.8, "Na_pv and Ru_pv at 400 eV": -9.8, "Na_sv_GW and Ru_sv_GW at 900 eV": 6.0}}, {"distance_Å": 1.6, "all_electrons_eV": 5.085, "VASP_eV": {"Na and Ru at 400 eV": 2.316, "Na_pv and Ru_pv at 400 eV": 5.076, "Na_sv_GW and Ru_sv_GW at 900 eV": 5.526}, "error_in_%": {"Na and Ru at 400 eV": -54.5, "Na_pv and Ru_pv at 400 eV": -0.2, "Na_sv_GW and Ru_sv_GW at 900 eV": 8.7}}, {"distance_Å": 1.8, "all_electrons_eV": 1.849, "VASP_eV": {"Na and Ru at 400 eV": 1.086, "Na_pv and Ru_pv at 400 eV": 1.946, "Na_sv_GW and Ru_sv_GW at 900 eV": 2.104}}, {"distance_Å": 2.0, "all_electrons_eV": 0.22, "VASP_eV": {"Na and Ru at 400 eV": 0.003, "Na_pv and Ru_pv at 400 eV": 0.235, "Na_sv_GW and Ru_sv_GW at 900 eV": 0.348}}]}, "run_times": ["a free atom's levels in PySCF, in r²SCAN and then Hartree–Fock, to choose its frozen core, 2 runs (1 atoms): 3 to 31 s each on 16 vCPUs (AMD EPYC).", "all-electron runs of a free atom in PySCF: a search of its configurations in r²SCAN, and then LDA, PBE0, ωB97M-V, Hartree–Fock, MP2 and CCSD(T), 2 runs (1 atoms): 14 to 191 s each on 16 vCPUs (AMD EPYC).", "all-electron runs of the pair at each distance in PySCF: a search of its configurations in r²SCAN, and then LDA, PBE0, ωB97M-V, Hartree–Fock, MP2 and CCSD(T) (2 atoms): 6,007 s on 32 vCPUs (AMD EPYC).", "a search of the pair's configurations, in all-electron Hartree–Fock in PySCF (2 atoms): 1,078 s on 16 vCPUs (AMD EPYC).", "all-electron runs of a free atom in PySCF, from each high-spin filling of its s and d orbitals: r²SCAN, LDA, PBE0, ωB97M-V, Hartree–Fock, MP2 and CCSD(T) (1 atoms): 542 s on 16 vCPUs (AMD EPYC).", "all-electron r²SCAN single points without spin in PySCF, of the pair and its atoms (2 atoms): 105 s on 16 vCPUs (AMD EPYC)."]}